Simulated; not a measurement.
{"formula": "BaCaMgBi2", "space_group": "Cmc2_1", "property": "electric field gradients and quadrupole couplings", "method": {"name": "r²SCAN+rVV10", "program": "dft", "known_error": "In our tests on 74 crystals, 83 quadrupole couplings of various elements lay typically 10% from the measured ones, and within 25% four times in five, though small ones can be far off."}, "notes": ["The gradients are for atoms at rest. Vzz is the tensor's principal value of largest size. A coupling is the size of eQVzz/h, for the isotope's tabulated quadrupole moment Q (Stone, IAEA, INDC(NDS)-0833, 2021, and for Bi arXiv:2503.19488). A site's number counts its element's sites in the structure's order. The gradients are calculated with harder PAW data than usual, which can change the gradients at elements other than Bi by about a tenth.", "Spin–orbit coupling is left out, which can move the gradients at and beside Bi. In our tests it moved some heavy elements' by next to nothing, and Bi's in Bi₂Se₃ by over half.", "The remaining notes are on the crystal's structure and ground state.", "Without spin–orbit coupling, the gap in r²SCAN+rVV10 of a compound of Pb, Bi or Po can be far wider than the real one, as it is in PbTe and Bi₂Te₃.", "With spin–orbit coupling a gap in r²SCAN+rVV10 is usually too narrow, so it needn't be nearer the real one than the gap without."], "caution": "Some of these results are doubtful; see the notes after them.", "values": {"sites": {"Ba": {"Vzz_1e21_V_per_m2": -2.85, "asymmetry": 0.93, "isotope": "137Ba", "quadrupole_coupling_size_MHz": 16.3, "highest_NQR_line_MHz": 9.23}, "Ca": {"Vzz_1e21_V_per_m2": 1.17, "asymmetry": 0.19, "isotope": "43Ca", "quadrupole_coupling_size_MHz": 1.16, "highest_NQR_line_MHz": 0.247}, "Mg": {"Vzz_1e21_V_per_m2": 0.86, "asymmetry": 0.75, "isotope": "25Mg", "quadrupole_coupling_size_MHz": 4.16, "highest_NQR_line_MHz": 1.15}, "Bi1": {"Vzz_1e21_V_per_m2": -18.3, "asymmetry": 0.57, "Vzz_axis": "at 84° to its shortest bond (to Mg)", "isotope": "209Bi", "quadrupole_coupling_size_MHz": 187, "highest_NQR_line_MHz": 30.3}, "Bi2": {"Vzz_1e21_V_per_m2": 16.8, "asymmetry": 0.32, "Vzz_axis": "at 23° to its shortest bond (to Mg)", "isotope": "209Bi", "quadrupole_coupling_size_MHz": 171, "highest_NQR_line_MHz": 28.3}}}, "structure": {"cell": {"a": 4.859, "b": 18.966, "c": 7.509}, "sites": [["Ba", "4a", 0, 0.1978, 0], ["Ca", "4a", 0, 0.0195, 0.2917], ["Mg", "4a", 0, 0.4067, 0.1185], ["Bi", "4a", 0, 0.1655, 0.5151], ["Bi", "4a", 0, 0.4406, 0.5102]], "relaxed_in": "r²SCAN+rVV10", "starting_structure": "a calculated one from the Open Quantum Materials Database"}, "ground_state": {"method": "r²SCAN+rVV10", "program": "dft", "energy_above_hull_meV_per_atom": 0, "magnetic_order": "none"}, "notes_on_the_results": {"notes": ["By Löwdin's projections, Bi1's p orbital along the axis of Vzz holds 1.47 electrons, and the two across it 1.44 each on average; Bi2's p orbital along the axis of Vzz holds 1.43 electrons, and the two across it 1.45 each on average. These counts move charge from anions to cations, so they compare only between sites with like neighbours, and to about 0.03 electron. In our tests an imbalance of under 0.2 electron followed the gradient poorly.", "Where the asymmetry is near 1, Vzz's sign and axis say little."]}, "run_times": {"this_property": ["r²SCAN+rVV10 single point with electric field gradients (10 atoms, 144 k-points, 800 eV cutoff): 1.8 min on 4 vCPUs (AMD EPYC).", "r²SCAN+rVV10 single point (10 atoms, 144 k-points): 45 s on 4 vCPUs (AMD EPYC).", "Together these used 10 vCPU-minutes."]}}